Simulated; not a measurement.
{"formula": "C8HF7N2", "space_group": "P3_2", "property": "orbital make-up of the electronic states", "method": {"name": "r²SCAN+rVV10, with Löwdin's projections of the states", "program": "our DFT code", "known_error": "In our tests on 61 crystals, our DFT code and VASP agreed within 0.05 eV on a centre and 1 point on a share nine times in ten, but another choice of orbitals often changes a share by 10 to 60% of itself, and typically moves a centre by 0.1 eV, or by 0.3 for an early metal's d and 0.7 for a metal's p."}, "notes": ["Our DFT code projects the states on free atoms' orbitals, made orthogonal by Löwdin's method, and our own script averages over energy, so counts and shares are approximate.", "A shell's centre is the mean energy of the middle 80% of its filled states, over all its element's atoms, and its marks are the means around their 10% and 90% points. Its count includes its share of the bonds, so a formally empty shell has one too.", "Energies are from the valence-band top, and states are counted down to −12 eV. A shell may have gaps between its marks, so its centre is a mean and needn't be a level. Weight in a distant band can pull a mark far out, and the centre too.", "The shares of the highest filled and the lowest empty state are means over any states that are degenerate with them. Those within 0.3 eV can differ, since a flatter band nearby can outweigh that state.", "The rest of the states lies in shells that aren't named, such as most elements' outer s, or in no orbital, as between the atoms.", "The remaining notes are on the crystal's structure and ground state.", "In a crystal of molecules, the gap in r²SCAN+rVV10 was typically 35 to 45% narrower than by G₀W₀ in our tests."], "caution": "Some of these results are doubtful; see the notes after them.", "values": {"filled_shells": {"C 2p": {"electrons_per_atom": 2.3, "centre_eV": -6.15, "lower_mark_eV": -10.7, "upper_mark_eV": -0.9}, "H 1s": {"electrons_per_atom": 0.4, "centre_eV": -8.44, "lower_mark_eV": -11.1, "upper_mark_eV": -5.3}, "N 2p": {"electrons_per_atom": 3.3, "centre_eV": -5.41, "lower_mark_eV": -10.2, "upper_mark_eV": -1.4}, "F 2p": {"electrons_per_atom": 5.2, "centre_eV": -6.07, "lower_mark_eV": -9.5, "upper_mark_eV": -3.8}}, "shares_within_0.3_eV_of_the_valence_band_top_percent": {"C 2p": 65, "F 2p": 18, "N 2p": 16, "the rest": 1}, "shares_within_0.3_eV_of_the_conduction_band_bottom_percent": {"C 2p": 55, "N 2p": 35, "F 2p": 6, "the rest": 3}, "shares_of_the_highest_filled_state_percent": {"C 2p": 66, "F 2p": 18, "N 2p": 14, "the rest": 1}, "shares_of_the_lowest_empty_state_percent": {"C 2p": 55, "N 2p": 35, "F 2p": 6, "the rest": 4}}, "structure": {"cell": {"a": 12.856, "c": 4.321}, "sites": [["C", "3a", 0.0111, 0.3196, 0], ["C", "3a", 0.0898, 0.2952, 0.1743], ["C", "3a", 0.2064, 0.3827, 0.3219], ["C", "3a", 0.2826, 0.0775, 0.2271], ["C", "3a", 0.3596, 0.1693, 0.0287], ["C", "3a", 0.4165, -0.0046, 0.2467], ["C", "3a", 0.4647, 0.1732, 0.9452], ["C", "3a", 0.4934, 0.0874, 0.0555], ["H", "3a", 0.1275, 0.0951, 0.3091], ["N", "3a", 0.052, 0.1785, 0.178], ["N", "3a", 0.1735, 0.0492, 0.343], ["F", "3a", 0.0867, 0.5302, 0.005], ["F", "3a", 0.0791, 0.7539, 0.8362], ["F", "3a", 0.1538, 0.7087, 0.4435], ["F", "3a", 0.1958, 0.4634, 0.4964], ["F", "3a", 0.331, 0.2482, 0.9175], ["F", "3a", 0.4999, 0.4042, 0.295], ["F", "3a", 0.5406, 0.2571, 0.7511]], "relaxed_in": "r²SCAN+rVV10", "starting_structure": "a measured one from the Crystallography Open Database"}, "ground_state": {"method": "r²SCAN+rVV10", "program": "our DFT code", "energy_above_hull_meV_per_atom": 268, "magnetic_order": "none"}, "notes_on_the_results": {"notes": ["What a shell has below the lowest energy that is counted, as in the 2s bands of N, O and F, is left out, so its count can be short. That limit may run through a band here, so the marks and centres of C 2p, H 1s and N 2p may depend on it.", "The remaining notes are on the crystal's structure and ground state.", "Its volume ends 8% smaller and its cell's c ends 13% shorter than in the measured structure from which it began. The calculation leaves out thermal and zero-point expansion."]}, "run_times": {"this_property": ["Our DFT code, r²SCAN+rVV10 single point with density of states (54 atoms, 54 k-points, 325-point k-mesh for the density of states): 2.9 min on 16 vCPUs (Intel Xeon)."]}}